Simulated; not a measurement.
{"formula": "LiNiPaSe3", "space_group": "P2_1/m", "property": "electric field gradients and quadrupole couplings", "method": {"name": "r²SCAN", "program": "our DFT code", "known_error": "In our tests on 74 crystals, 83 quadrupole couplings of various elements lay typically 10% from the measured ones, and within 25% four times in five, though small ones can be far off."}, "notes": ["The gradients are for atoms at rest. Vzz is the tensor's principal value of largest size. A coupling is the size of eQVzz/h, for the isotope's tabulated quadrupole moment Q (Stone, IAEA, INDC(NDS)-0833, 2021). A site's number counts its element's sites in the structure's order.", "Spin–orbit coupling is left out, which can move the gradients at and beside Pa. In our tests it moved some heavy elements' by next to nothing, and Bi's in Bi₂Se₃ by over half.", "The gradient at Ni is less sure than the known error says. In our repeats of gradients over 0.3 × 10²¹ V/m² that passed our other checks, our DFT code's and VASP's sizes differed by over a quarter at 17 of 48 sites of Ni and 12 of 44 of Ir, against 4% of all others.", "The remaining notes are on the crystal's structure and ground state.", "Few compounds of Pa have been made, so a missing competing phase is likelier than usual.", "With spin–orbit coupling a gap in r²SCAN is usually too narrow, so it needn't be nearer the real one than the gap without."], "caution": "Some of these results are doubtful; see the notes after them.", "structure": {"cell": {"a": 7.532, "b": 3.835, "c": 8.784, "beta": 97.88}, "sites": [["Li", "2e", 0.1479, 0.25, 0.1494], ["Ni", "2e", 0.5718, 0.25, 0.5779], ["Pa", "2e", 0.6719, 0.25, 0.2751], ["Se", "2e", 0.1017, 0.25, 0.841], ["Se", "2e", 0.2483, 0.25, 0.4745], ["Se", "2e", 0.5858, 0.25, 0.8495]], "relaxed_in": "r²SCAN", "starting_structure": "a calculated one from the Alexandria database"}, "values": {"sites": {"Li": {"Vzz_1e21_V_per_m2": -0.022, "asymmetry": 0.55, "Vzz_axis": "at 26° to its shortest bond (to Se)", "isotope": "7Li", "quadrupole_coupling_size_MHz": 0.021, "highest_NQR_line_MHz": 0.011}, "Ni": {"Vzz_1e21_V_per_m2": 4.43, "asymmetry": 0.12, "isotope": "61Ni", "quadrupole_coupling_size_MHz": 17.4, "highest_NQR_line_MHz": 8.7}, "Pa": {"Vzz_1e21_V_per_m2": null}, "Se1": {"Vzz_1e21_V_per_m2": -3.62, "asymmetry": 0.38}, "Se2": {"Vzz_1e21_V_per_m2": 11.3, "asymmetry": 0.84}, "Se3": {"Vzz_1e21_V_per_m2": 10.0, "asymmetry": 0.03}}}, "ground_state": {"method": "r²SCAN", "program": "our DFT code", "energy_above_hull_meV_per_atom": 28, "magnetic_order": "none"}, "notes_on_the_results": {"notes": ["In 10²¹ V/m², Vzz comes out as −35.0 (asymmetry 0.88) at Pa. That isn't given as a value, since the f shell may be partly filled, and this calculation can't be relied on for which of its orbitals are filled.", "Where the asymmetry is near 1, Vzz's sign and axis say little.", "The remaining notes are on the crystal's structure and ground state.", "In r²SCAN, a gap as narrow as this crystal's is often half the real one, or less."]}, "run_times": {"this_property": ["Our DFT code, r²SCAN single point with electric field gradients (12 atoms, 150 k-points): 2.1 min on 4 vCPUs (Intel Xeon)."]}}